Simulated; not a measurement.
{"title": "As in place of N, by its depth in AlN(11-20)", "sort": "surface segregation", "process": "epitaxy on AlN from the vapour, or its doping, pretreatment or contamination", "equation": "As (deep) + N (shallow) → As (shallow) + N (deep)", "surface": "AlN(11-20): the unreconstructed a-plane. It is clean.", "series": [{"series": "surface segregation, as the dopant changes (its sublattice: anion sites; crystal: AlN; face: (11-20); cover: none)", "what_changes": "the dopant", "here": "As"}, {"series": "surface segregation, as the crystal changes (dopant: As; its sublattice: anion sites; face: (11-20); cover: none)", "what_changes": "the crystal", "here": "AlN"}, {"series": "surface segregation, as the face changes (dopant: As; its sublattice: anion sites; crystal: AlN; cover: none)", "what_changes": "the face", "here": "(11-20)"}], "method": {"slab": "The slab has 8 atomic layers, and was built at the bulk's r²SCAN+rVV10 lattice constants. Its lowest layer is held, as is the underside's ending of H. The top's reconstruction and cover were chosen, and weren't tested against others. The dopant was relaxed from the lattice's sites. No other form, such as an interstitial, was searched for. For this record DFT relaxed all but the 32 held atoms of the slab's 144 (Al₆₄AsN₆₃H₁₆), in a periodic cell of 10.75 by 9.95 Å at 90° (1.07 nm²) that is 25 Å high. Any DFT that went into making the slab beforehand, as for its lattice constants, was done in our DFT code, another plane-wave PAW code.", "dft": "Plane-wave PAW DFT in VASP 6.6.1, with a cutoff of 500 eV, a 2×2 mesh of k-points shifted from Γ by 0.5 and 0.5 of a step, Gaussian smearing of 0.02 eV and a dipole correction. The PAW datasets are VASP's Al, As_d, H_GW and N_GW_new, whose projectors are applied in real space on slabs. Structures were converged on r²SCAN+rVV10's own forces, to 0.03 eV/Å unless a doubt says otherwise, by our optimiser, in which a learned potential only chooses the next point. Each energy is then a single point from a fresh start, with its total moment held at a whole number. Where a closed shell on a slab had orbitals that polarise easily, or a narrow gap, a start with opposed moments was tried too, and a triplet if that won, if the gap was narrow or, in r²SCAN+rVV10, if one atom had filled and empty levels close together. A molecule with a small gap was tried at other total moments. Other methods began from r²SCAN+rVV10's moments, and on a slab kept an open shell's total. The lowest state is given, and that search can miss a lower one. The values in HSE06-D3(BJ), rev-vdW-DF2 and RPBE are such single points on r²SCAN+rVV10's structures, and not those methods' own minima or saddles. RPBE has no dispersion term, so can put a state that dispersion binds, as it does a large adsorbed molecule, far too high. Short launches in RPBE start each run, seed its spins, and print the charges of r²SCAN+rVV10's orbitals, which they then hold still. Their energies and forces, of which VASP can warn, aren't used.", "search": "Each slab was relaxed by DFT from the built lattice, with no search for rebuilt forms, so a lower form may exist."}, "known_errors": ["This sort of step missed our check against measurements. Against 6 measured segregation enthalpies on Si(001) and Ge(001), r²SCAN+rVV10 was off by 0.29 eV on average (53% of their mean size), and too low in 4. On the same structures the error was 0.30 eV (53%) in HSE06-D3(BJ), 0.26 eV (47%) in rev-vdW-DF2, 0.28 eV (51%) in RPBE. Of 9 differences over 0.3 eV between those cases, r²SCAN+rVV10 had the right sign in 8, and was off by 0.39 eV (72%) on average. The references are all one laboratory's, from growth that may not have reached equilibrium, and no compound was checked. These checks, and any counts of repeated searches, are from calculations in our DFT code, another code. On our DFT code's structures for 81 cases, VASP's barriers and energies differed from that code's by a mean 0.016 eV in r²SCAN+rVV10 (1.4% of their mean size), by 0.009 eV or less in HSE06-D3(BJ) and RPBE (under 1%), and by 0.031 eV in rev-vdW-DF2 (3%). In the 38 quickest of 64 cases that were repeated whole, r²SCAN+rVV10's values differed by a median 0.013 eV (1%). But three of those searches ended with another path or site, and had values up to fourfold, or 1.5 eV, apart.", "In our DFT code, a finer k-mesh moved barriers and reaction energies by under 0.01 eV on average (under 1%), and by 0.17 eV at most.", "Segregation energies can depend more on the k-mesh than that average, where the dopant gives a carrier. A dopant can also give its carrier to the surface's own states, and its energy then needn't have levelled off by the deep reference's layer. Those tests were in our DFT code.", "Energies are electronic ones, extrapolated to no smearing, with no zero-point, thermal or entropy terms and no spin–orbit coupling. They hold for this slab and coverage, and the slab's size wasn't varied for this case."], "values": [{"quantity": "segregation energy to the top atomic layer", "definition": "The neutral slab's energy with the As atom there, less that with it in the fifth atomic layer, so it's negative where the shallower site is favoured. There is one As atom to 107 Å² of the face, so neither state is the dilute bulk's.", "eV": {"r²SCAN+rVV10": -4.43, "HSE06-D3(BJ)": -4.18, "rev-vdW-DF2": -4.33, "RPBE": -4.42}, "agreement": "The slab's 3 methods with dispersion agree on the sign, and span 0.25 eV, or 6% of r²SCAN+rVV10's value. RPBE, without dispersion, has the same sign as r²SCAN+rVV10."}, {"quantity": "segregation energy to the second atomic layer", "definition": "As for the value before, at this site.", "eV": {"r²SCAN+rVV10": -0.74, "HSE06-D3(BJ)": -0.66, "rev-vdW-DF2": -0.71, "RPBE": -0.73}, "agreement": "The slab's 3 methods with dispersion agree on the sign, and span 0.08 eV, or 11% of r²SCAN+rVV10's value. RPBE, without dispersion, has the same sign as r²SCAN+rVV10."}, {"quantity": "segregation energy to the third atomic layer", "definition": "As for the value before, at this site.", "eV": {"r²SCAN+rVV10": -0.44, "HSE06-D3(BJ)": -0.44, "rev-vdW-DF2": -0.4, "RPBE": -0.42}, "agreement": "The slab's 3 methods with dispersion agree on the sign, and span 0.04 eV, or 9% of r²SCAN+rVV10's value. RPBE, without dispersion, has the same sign as r²SCAN+rVV10."}, {"quantity": "segregation energy to the fourth atomic layer", "definition": "As for the value before, at this site.", "eV": {"r²SCAN+rVV10": -0.05, "HSE06-D3(BJ)": -0.05, "rev-vdW-DF2": -0.06, "RPBE": -0.05}, "agreement": "The slab's 3 methods with dispersion agree on the sign, and span 0.01 eV. RPBE, without dispersion, has the same sign as r²SCAN+rVV10."}], "notes": ["HSE06-D3(BJ)'s exact exchange is on VASP's coarser grid (PRECFOCK = Fast). "], "states": {"about": "All of these are r²SCAN+rVV10's, unless a key names another method. An atom's number is its place in the cell, and a bonded neighbour is any atom within about 1.3 times the sum of the covalent radii, which at a saddle can be a mere contact. A slab's gap and edges are those of the whole thin slab at its k-points, surface states and underside included, so they aren't the material's own. Those points omit Γ, so they can overstate even the slab's gap, and serve only to compare states. The dipole is the whole cell's, and is positive where its positive end is on top. Bader's charges are from VASP's smooth valence density, in basins that critic2 found, and in tests lay up to 0.23 e from those of our DFT code (about 6% of Si's, and 10% of H's). ", "each": [{"state": "As in the top atomic layer", "formula": "Al₆₄AsN₆₃H₁₆", "forms_relaxed_by_dft": 1, "bonded_neighbours_Å": {"As7": "Al5 2.36, Al10 2.39, Al25 2.54"}, "bader_charges_e": {"As7": -2.0}, "gap_eV": {"r²SCAN+rVV10": 3.67, "HSE06-D3(BJ)": 4.25}, "band_edges_from_the_vacuum_eV": {"r²SCAN+rVV10": {"highest_filled": -6.0, "lowest_empty": -2.33}, "HSE06-D3(BJ)": {"highest_filled": -6.33, "lowest_empty": -2.08}}, "dipole_e_Å": 0.6, "positions_Å": "Al5 4.59 2.38 18.10; As7 4.14 4.49 19.05; Al10 6.24 5.12 18.11; Al25 3.52 5.01 16.64"}, {"state": "As in the second atomic layer", "formula": "Al₆₄AsN₆₃H₁₆", "forms_relaxed_by_dft": 1, "bonded_neighbours_Å": {"As24": "Al10 2.25, Al26 2.26, Al22 2.30, Al42 2.34, Al30 3.05"}, "bader_charges_e": {"As24": -2.17}, "gap_eV": {"r²SCAN+rVV10": 3.07, "HSE06-D3(BJ)": 3.68}, "band_edges_from_the_vacuum_eV": {"r²SCAN+rVV10": {"highest_filled": -5.29, "lowest_empty": -2.21}, "HSE06-D3(BJ)": {"highest_filled": -5.64, "lowest_empty": -1.96}}, "dipole_e_Å": 0.79, "positions_Å": "Al10 5.77 5.32 18.48; Al22 7.17 2.06 16.75; As24 7.14 4.35 16.98; Al26 9.27 5.07 16.73; Al30 7.16 7.40 16.73; Al42 6.19 5.06 14.96"}, {"state": "As in the third atomic layer", "formula": "Al₆₄AsN₆₃H₁₆", "forms_relaxed_by_dft": 1, "bonded_neighbours_Å": {"As39": "Al57 2.24, Al42 2.25, Al25 2.28, Al37 2.29, Al45 3.00"}, "bader_charges_e": {"As39": -2.22}, "gap_eV": {"r²SCAN+rVV10": 3.25, "HSE06-D3(BJ)": 3.84}, "band_edges_from_the_vacuum_eV": {"r²SCAN+rVV10": {"highest_filled": -5.4, "lowest_empty": -2.15}, "HSE06-D3(BJ)": {"highest_filled": -5.75, "lowest_empty": -1.91}}, "dipole_e_Å": 0.7, "positions_Å": "Al25 3.41 5.10 17.10; Al37 4.49 2.10 15.09; As39 4.43 4.39 15.19; Al42 6.55 5.10 15.06; Al45 4.48 7.39 15.10; Al57 3.45 5.09 13.30"}, {"state": "As in the fourth atomic layer", "formula": "Al₆₄AsN₆₃H₁₆", "forms_relaxed_by_dft": 1, "bonded_neighbours_Å": {"As56": "Al42 2.23, Al58 2.23, Al74 2.24, Al54 2.27, Al62 3.04"}, "bader_charges_e": {"As56": -2.21}, "gap_eV": {"r²SCAN+rVV10": 3.32, "HSE06-D3(BJ)": 3.9}, "band_edges_from_the_vacuum_eV": {"r²SCAN+rVV10": {"highest_filled": -5.38, "lowest_empty": -2.06}, "HSE06-D3(BJ)": {"highest_filled": -5.73, "lowest_empty": -1.83}}, "dipole_e_Å": 0.77, "positions_Å": "Al42 6.12 5.11 15.39; Al54 7.17 2.09 13.55; As56 7.16 4.36 13.56; Al58 9.27 5.10 13.55; Al62 7.17 7.40 13.55; Al74 6.13 5.10 11.72"}, {"state": "As in the fifth atomic layer", "formula": "Al₆₄AsN₆₃H₁₆", "forms_relaxed_by_dft": 1, "bonded_neighbours_Å": {"As71": "Al89 2.23, Al57 2.23, Al74 2.23, Al69 2.27, Al77 3.04"}, "bader_charges_e": {"As71": -2.22}, "gap_eV": {"r²SCAN+rVV10": 3.36, "HSE06-D3(BJ)": 3.94}, "band_edges_from_the_vacuum_eV": {"r²SCAN+rVV10": {"highest_filled": -5.44, "lowest_empty": -2.09}, "HSE06-D3(BJ)": {"highest_filled": -5.78, "lowest_empty": -1.84}}, "dipole_e_Å": 0.76, "positions_Å": "Al57 3.44 5.11 13.86; Al69 4.49 2.09 11.99; As71 4.48 4.36 12.03; Al74 6.58 5.10 11.99; Al77 4.49 7.40 12.00; Al89 3.44 5.10 10.20"}]}, "run_times": ["r²SCAN+rVV10 relaxation in VASP, with the learned potential PET-MAD choosing the steps, 5 runs (144 atoms): 1,004 to 1,528 s each on 32 vCPUs (AMD EPYC, Intel Xeon).", "r²SCAN+rVV10 single point in VASP, after a rough start in RPBE, 5 runs (144 atoms): 267 to 1,336 s each on 32 vCPUs (AMD EPYC).", "rev-vdW-DF2 single point in VASP, after a rough start in RPBE, 5 runs (144 atoms): 347 to 795 s each on 16 vCPUs (AMD EPYC).", "RPBE single point in VASP, after a rough start in RPBE, 5 runs (144 atoms): 326 to 693 s each on 16 vCPUs (AMD EPYC, Intel Xeon).", "HSE06-D3(BJ) single point in VASP, after a rough start in RPBE, 5 runs (144 atoms): 2,433 to 6,870 s each on 32 vCPUs (AMD EPYC, Intel Xeon)."]}